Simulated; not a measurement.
{"material": "amorphous SiO₂/largely crystalline HfO₂ with an oxide layer of 75% Nb and 25% Li", "family": "dipole layers between amorphous silica and largely crystalline hafnia", "design": {"dopant": "Li", "codopant": "Nb", "share": 75}, "added_cations_1e14_per_cm2": {"Li": 1.81, "Nb": 5.44}, "method": "Learned potentials made this structure. NEP89 quenched the two films, and PET-MAD relaxed them, and then, with every mass set to 25 u, melted the middle of the stack at 5000 K, held it at 3200 K for 4.5 ps, cooled it to 1400 K in 9 ps and then to 100 K, and relaxed it. r²SCAN at 500 eV (PAW, Γ point, dipole correction) then relaxed it for up to 12 steps, towards 0.12 eV/Å. Atoms tagged 0 stayed where the potentials put them, and those tagged 2 moved as one body. The undoped stacks' and crystalline oxides' values were calculated beforehand in the DFT code, with the same PAW files. A threshold shift is the vacuum step of a blank, which is the same stack with a layer of HfO₂, less this stack's.", "check_against_measurements": "This method missed its check: for six elements, differences between mean shifts were 0.32 V off, where 0.25 was allowed and predicting no change gives 0.44. That supports a large change's direction, and not its size. The other quantities are unchecked. No measured shift was compared for Li. No measured shift was compared for Nb.", "limits": "There is no silicon channel, gate metal or fixed charge, and the layer was put at the interface by hand. The potentials have no explicit long-range electrostatics. PET-MAD's energies favour large dipoles more than r²SCAN's do, so it probably exaggerates differences between layers. The slab's free faces can set its gap. The melt's height is fixed by an assumed volume for each oxide, which the added thickness mostly repeats.", "note": "This is one small glass. Its step scatters from glass to glass by 0.6 to 1.2 V, depending on the layer, so only the mean of many is a prediction. A state's shares are as the DFT code divides it among the atoms, and another division would give other shares.", "zero_of_the_shifts": "The blank only adds HfO₂ to HfO₂, which should shift nothing, yet its vacuum step lies 0.26 ± 0.05 V from that of the stack with no layer, for an unknown cause. So the zero of these shifts is unsure by about that much, and those from the blank were mostly more negative than the measured ones.", "threshold_shift_of_all_cells_V": {"mean": -0.38, "standard_error": 0.066, "cells": 128, "mean_from_the_stack_with_no_layer": -0.116}, "r2SCAN": {"vacuum_step_hafnia_less_silica_eV": -0.851, "slab_gap_eV": 3.342, "highest_filled_state_shares": {"O": 0.95, "Si": 0.0, "Hf": 0.04, "Nb": 0.0, "Li": 0.0}, "lowest_empty_state_shares": {"O": 0.36, "Si": 0.02, "Hf": 0.03, "Nb": 0.6, "Li": 0.0}, "threshold_shift_V": -0.518, "largest_force_left_eV_per_angstrom": 0.288, "dopants": {"Li": {"effective_coordination_number": 2.86, "oxygen_bond_angstrom": 2.013, "share_of_its_oxygens_on_Si": 0.33, "share_of_its_oxygens_on_Hf": 0.67}, "Nb": {"effective_coordination_number": 4.49, "oxygen_bond_angstrom": 1.917, "share_of_its_oxygens_on_Si": 0.34, "share_of_its_oxygens_on_Hf": 0.66}}, "Si_O_Si_bridges": 41, "oxygens_on_one_Si": 14, "O_O_bonds": 0}, "structure_from_the_learned_potentials": {"cell_angstrom": [10.5, 10.5, 29.0], "elements": "O O Si O O O O Si Si O O Si O O O Si O O Si Si Si O O Si O O O Si O O Si Si O O O O O Si Si O O O Si Si O O Si O O Si O O O O O O O O O Si O Si Si O O O O Si Si O O Si Hf O O O Hf Hf O O O Hf O Hf O Hf Hf O O Hf Hf O O O O Hf O O O O Hf Hf O Hf Hf O O O O O O O O O Hf Hf Hf Hf O O O O O Hf O O Hf O O O O Hf O O O Hf Hf O O O Hf O O O O O O Nb O O Nb O O O O Li O O Nb Nb Li O O O O Nb O Nb", "tags": "100010111010110001101101111100110011101101010001000101011110010100001000112212121111212222222122211212122112112211121222122111111112122211221221111111111111111111111111", "positions_angstrom": [[9.69, 3.256, 9.778], [0.514, 7.755, 8.003], [7.578, 5.099, 6.042], [5.448, 2.96, 7.396], [9.182, 1.008, 14.328], [6.96, 9.418, 5.824], [8.992, 6.567, 14.071], [8.95, 4.614, 10.298], [3.427, 0.068, 9.43], [1.35, 4.02, 5.457], [7.425, 1.924, 16.654], [0.034, 3.964, 6.442], [1.061, 1.428, 10.049], [1.278, 1.685, 15.71], [3.249, 5.728, 5.688], [6.077, 6.374, 8.295], [7.47, 6.648, 5.468], [9.631, 5.889, 9.524], [9.978, 1.695, 9.909], [3.808, 7.034, 6.452], [5.88, 1.486, 12.12], [7.393, 4.149, 10.137], [5.039, 7.69, 5.623], [8.632, 0.918, 12.817], [0.506, 6.63, 12.314], [9.632, 1.198, 11.491], [6.118, 1.128, 10.556], [5.898, 4.71, 10.427], [6.71, 7.757, 7.728], [0.316, 5.029, 7.633], [6.207, 10.303, 9.618], [5.825, 9.434, 13.851], [4.504, 6.445, 7.826], [2.979, 3.756, 7.529], [7.359, 1.901, 12.674], [3.023, 0.24, 11.004], [9.128, 4.886, 11.9], [4.164, 3.02, 8.353], [9.436, 6.355, 12.539], [0.832, 9.678, 12.536], [4.05, 3.232, 5.205], [1.68, 6.296, 9.882], [5.555, 2.891, 5.789], [2.101, 1.916, 14.341], [9.461, 0.794, 8.636], [3.743, 1.508, 8.761], [9.966, 0.881, 7.106], [4.751, 9.641, 9.464], [0.534, 10.145, 6.794], [2.902, 4.169, 5.937], [2.411, 9.718, 8.533], [6.024, 6.244, 9.87], [6.595, 4.036, 5.277], [5.575, 4.964, 11.964], [0.008, 2.388, 6.829], [7.148, 9.192, 10.332], [8.539, 7.39, 11.644], [6.371, 8.221, 12.854], [4.385, 8.904, 14.454], [0.559, 6.25, 8.644], [9.084, 4.483, 5.876], [7.584, 8.649, 11.788], [1.488, 8.949, 7.447], [4.721, 3.881, 9.642], [8.576, 0.774, 6.296], [6.12, 1.372, 5.614], [6.996, 5.216, 7.577], [7.029, 0.372, 6.55], [1.931, 6.444, 11.541], [2.605, 8.134, 6.561], [6.599, 0.377, 8.175], [6.583, 7.89, 6.104], [3.594, 0.13, 19.42], [9.388, 8.834, 16.131], [6.457, 5.438, 23.787], [1.538, 0.19, 21.981], [3.743, 3.666, 19.295], [2.649, 8.937, 22.263], [7.983, 5.299, 16.524], [9.315, 3.689, 21.783], [2.76, 7.703, 12.161], [8.376, 0.164, 15.983], [2.981, 6.878, 15.432], [9.83, 3.778, 19.684], [4.015, 1.94, 23.751], [0.64, 9.23, 17.293], [0.063, 0.187, 23.368], [4.068, 0.191, 21.787], [9.264, 1.94, 23.742], [2.652, 1.94, 22.272], [7.899, 5.438, 22.259], [9.262, 5.443, 23.739], [6.458, 8.933, 23.788], [2.97, 1.972, 20.204], [1.206, 1.938, 23.795], [5.314, 0.184, 23.372], [4.066, 3.687, 21.788], [2.734, 8.907, 20.201], [10.453, 9.01, 19.297], [6.784, 3.686, 21.98], [3.93, 7.3, 19.724], [5.312, 7.185, 23.366], [8.084, 8.885, 20.177], [5.313, 3.686, 23.373], [7.901, 1.937, 22.265], [5.766, 6.658, 19.115], [3.154, 5.433, 20.134], [1.535, 3.688, 21.982], [2.88, 2.49, 17.829], [7.608, 10.407, 18.122], [9.313, 7.187, 21.776], [6.785, 0.186, 21.978], [3.001, 4.887, 17.648], [1.826, 0.121, 18.285], [2.376, 8.945, 13.714], [0.06, 3.688, 23.371], [7.146, 5.361, 18.375], [2.649, 5.44, 22.265], [1.205, 5.44, 23.789], [9.317, 0.192, 21.78], [8.227, 5.49, 20.108], [4.063, 7.185, 21.781], [6.458, 1.934, 23.792], [6.744, 8.612, 18.64], [9.986, 0.503, 17.414], [6.808, 9.86, 15.039], [9.319, 0.187, 19.581], [8.214, 3.59, 18.479], [2.679, 5.088, 12.083], [0.395, 7.174, 17.552], [5.251, 1.312, 18.952], [0.06, 7.187, 23.363], [2.992, 7.606, 17.867], [1.532, 7.188, 21.971], [4.015, 8.936, 23.738], [7.899, 8.937, 22.257], [9.332, 6.67, 16.04], [5.783, 7.968, 16.85], [6.783, 7.187, 21.97], [1.207, 8.935, 23.788], [9.687, 7.135, 19.683], [9.264, 8.938, 23.733], [4.013, 5.44, 23.743], [0.287, 5.496, 19.735], [8.291, 7.195, 18.148], [2.679, 0.494, 13.69], [1.146, 2.249, 13.029], [1.966, 6.068, 16.747], [4.065, 10.032, 17.311], [8.268, 9.866, 12.581], [1.408, 0.781, 11.855], [1.803, 9.086, 15.637], [3.143, 3.12, 14.469], [4.837, 5.299, 14.314], [0.46, 5.486, 15.749], [8.844, 3.554, 16.641], [5.701, 3.809, 18.652], [0.067, 1.832, 19.624], [6.844, 2.047, 18.455], [1.168, 1.924, 17.619], [6.03, 6.302, 13.231], [4.76, 2.575, 12.374], [7.894, 1.68, 20.063], [5.434, 0.128, 12.872], [5.118, 9.103, 19.598], [4.063, 4.259, 13.143], [0.197, 3.521, 17.757], [4.073, 8.47, 16.438]]}, "structure_after_r2SCAN": {"cell_angstrom": [10.5, 10.5, 29.0], "elements": "O O Si O O O O Si Si O O Si O O O Si O O Si Si Si O O Si O O O Si O O Si Si O O O O O Si Si O O O Si Si O O Si O O Si O O O O O O O O O Si O Si Si O O O O Si Si O O Si Hf O O O Hf Hf O O O Hf O Hf O Hf Hf O O Hf Hf O O O O Hf O O O O Hf Hf O Hf Hf O O O O O O O O O Hf Hf Hf Hf O O O O O Hf O O Hf O O O O Hf O O O Hf Hf O O O Hf O O O O O O Nb O O Nb O O O O Li O O Nb Nb Li O O O O Nb O Nb", "tags": "100010111010110001101101111100110011101101010001000101011110010100001000112212121111212222222122211212122112112211121222122111111112122211221221111111111111111111111111", "positions_angstrom": [[9.75, 3.28, 9.615], [0.514, 7.755, 8.003], [7.578, 5.099, 6.042], [5.448, 2.96, 7.396], [9.27, 0.814, 14.191], [6.96, 9.418, 5.824], [8.879, 6.294, 13.807], [8.925, 4.582, 10.113], [3.449, 0.055, 9.416], [1.35, 4.02, 5.457], [7.407, 1.276, 16.229], [0.034, 3.964, 6.442], [1.096, 1.477, 9.966], [1.21, 1.494, 15.532], [3.249, 5.728, 5.688], [6.077, 6.374, 8.295], [7.47, 6.648, 5.468], [9.589, 5.913, 9.436], [10.01, 1.731, 9.847], [3.808, 7.034, 6.452], [5.892, 1.343, 12.176], [7.396, 4.057, 9.94], [5.039, 7.69, 5.623], [8.663, 0.857, 12.709], [0.642, 6.328, 12.306], [9.643, 1.279, 11.418], [6.146, 1.012, 10.605], [5.942, 4.63, 10.386], [6.71, 7.757, 7.728], [0.316, 5.029, 7.633], [6.237, 10.243, 9.591], [5.943, 9.076, 13.601], [4.504, 6.445, 7.826], [2.979, 3.756, 7.529], [7.362, 1.824, 12.715], [3.054, 0.223, 10.994], [9.067, 4.831, 11.71], [4.164, 3.02, 8.353], [9.541, 6.25, 12.336], [0.835, 9.733, 12.393], [4.05, 3.232, 5.205], [1.696, 6.181, 9.829], [5.555, 2.891, 5.789], [2.079, 1.934, 14.259], [9.461, 0.794, 8.636], [3.743, 1.508, 8.761], [9.966, 0.881, 7.106], [4.764, 9.612, 9.442], [0.534, 10.145, 6.794], [2.902, 4.169, 5.937], [2.411, 9.718, 8.533], [6.042, 6.185, 9.87], [6.595, 4.036, 5.277], [5.787, 4.744, 11.958], [0.008, 2.388, 6.829], [7.255, 9.106, 10.123], [8.898, 7.465, 11.465], [6.517, 8.014, 12.495], [4.484, 8.49, 14.091], [0.559, 6.25, 8.644], [9.084, 4.483, 5.876], [7.746, 8.557, 11.557], [1.488, 8.949, 7.447], [4.704, 3.851, 9.656], [8.576, 0.774, 6.296], [6.12, 1.372, 5.614], [6.996, 5.216, 7.577], [7.029, 0.372, 6.55], [2.046, 6.323, 11.462], [2.605, 8.134, 6.561], [6.599, 0.377, 8.175], [6.583, 7.89, 6.104], [3.751, -0.558, 18.998], [9.6, 8.258, 15.754], [6.511, 4.762, 23.3], [1.592, -0.486, 21.494], [3.862, 2.986, 18.791], [2.703, 8.26, 21.776], [8.007, 4.689, 15.954], [9.369, 3.012, 21.295], [2.734, 7.735, 11.869], [8.572, -0.415, 15.67], [3.031, 6.141, 15.011], [9.945, 3.188, 19.256], [4.069, 1.264, 23.264], [0.824, 8.578, 16.912], [0.117, -0.49, 22.881], [4.122, -0.486, 21.3], [9.318, 1.263, 23.255], [2.706, 1.263, 21.785], [7.953, 4.761, 21.772], [9.316, 4.766, 23.251], [6.513, 8.256, 23.3], [2.934, 1.318, 19.667], [1.26, 1.262, 23.308], [5.368, -0.492, 22.885], [4.12, 3.01, 21.301], [2.855, 8.208, 19.711], [10.559, 8.376, 18.865], [6.838, 3.009, 21.493], [4.045, 6.593, 19.241], [5.366, 6.508, 22.878], [8.155, 8.183, 19.679], [5.367, 3.009, 22.886], [7.955, 1.26, 21.778], [5.894, 6.007, 18.606], [3.254, 4.751, 19.658], [1.589, 3.011, 21.494], [3.197, 1.734, 17.276], [7.767, 9.758, 17.677], [9.367, 6.51, 21.289], [6.839, -0.49, 21.49], [3.286, 4.214, 17.188], [2.0, -0.55, 17.892], [2.538, 9.004, 13.38], [0.114, 3.011, 22.883], [7.26, 4.702, 17.837], [2.703, 4.763, 21.778], [1.259, 4.764, 23.302], [9.371, -0.485, 21.293], [8.295, 4.81, 19.602], [4.117, 6.509, 21.294], [6.512, 1.258, 23.304], [6.814, 7.956, 18.134], [10.191, -0.103, 17.045], [6.969, 9.289, 14.801], [9.41, -0.463, 19.117], [8.465, 2.964, 17.873], [2.98, 5.116, 12.025], [0.562, 6.515, 17.119], [5.378, 0.691, 18.609], [0.114, 6.511, 22.875], [3.078, 6.871, 17.404], [1.586, 6.512, 21.483], [4.069, 8.259, 23.25], [7.953, 8.26, 21.77], [9.441, 6.067, 15.716], [5.88, 7.234, 16.324], [6.837, 6.51, 21.483], [1.261, 8.258, 23.3], [9.752, 6.518, 19.241], [9.318, 8.262, 23.246], [4.068, 4.764, 23.256], [0.348, 4.945, 19.46], [8.414, 6.534, 17.631], [2.722, 0.556, 13.572], [1.136, 2.306, 12.949], [2.073, 5.278, 16.325], [4.236, 9.242, 16.957], [8.294, 9.84, 12.356], [1.411, 0.846, 11.773], [2.009, 8.575, 15.207], [3.067, 3.181, 14.439], [5.308, 4.858, 14.408], [0.461, 4.767, 15.387], [8.588, 2.847, 15.77], [5.863, 3.168, 18.197], [0.132, 1.182, 19.21], [6.936, 1.458, 18.028], [1.411, 1.329, 17.449], [6.864, 5.527, 13.468], [4.76, 2.42, 12.48], [8.006, 1.087, 19.593], [5.498, -0.058, 12.885], [5.272, 8.413, 19.206], [4.257, 4.179, 13.197], [0.843, 3.086, 17.763], [4.161, 7.735, 15.973]]}, "run_times": ["melt and quench of 2 cells with the learned potential PET-MAD, 64 runs (168 atoms): 2,368 to 6,025 s each on 4 vCPUs (AMD EPYC, Intel Xeon).", "r²SCAN relaxation, 128 runs (168 atoms): 86 to 1,017 s each on 16 vCPUs (AMD EPYC, Intel Xeon).", "HSE06 single point, 4 runs (168 atoms): 381 to 480 s each on 16 vCPUs (AMD EPYC)."]}